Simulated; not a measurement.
{"material": "amorphous Ti₀.₆Nd₀.₄O₁.₈ on InGaP₂", "family": "amorphous insulators on silicon, germanium and other cubic channels", "design": {"channel": "InGaP2", "host": "Ti", "guest": "Nd", "share": 0.4, "nitrogen": 0}, "what": "one periodic stack of amorphous Ti₀.₆Nd₀.₄O₁.₈ and InGaP₂(001), with two interfaces", "formula": "Ga24In24Nd18Ti27O93P40", "method": "A stack is periodic, with two abrupt interfaces on InGaP₂(001), and has no native oxide, interlayer, hydrogen or fixed charge. Both of the channel's faces end in Ga and In. The insulator has just enough extra anions to take the electrons of the faces' cut bonds. The channel is an unstrained, ordered cell of eight atoms, and not a random alloy. The insulator was melted and quenched between the faces by the learned potential PET-MAD, with every mass set to 25 u, under restraints that keep the channel whole, its back bonds free of anions, the anions apart and the film unpolarised. Then r²SCAN relaxed it for up to about eight steps at one k-point, with the channel's inner planes held, and lined up the two sides by the potentials at their atoms. The insulator's edges are medians over 6 cells of the glass alone, which PET-MAD quenched and r²SCAN relaxed. They are from PBE0 with 1/ε∞ of exact exchange, in one snapshot of PET-MAD's zero-point and 300 K vibrations. The channel's edges are HSE06's at r²SCAN's lattice, with the valence edge raised as spin–orbit coupling raises r²SCAN's. The code is our DFT code, but for the channel's lattice and spin–orbit shift and the glass's ε∞, which are VASP's.", "check_against_measurements": {"summary": "This method failed its check, against internal photoemission from one group on 12 channels and photoemission from seven groups on silicon. Between channels, a change in the insulator's conduction edge over the channel's valence edge was 0.68 eV off (root mean square), where 0.5 was allowed and predicting no change gives 0.70. A change of insulator was 0.69 eV off for electrons, against 0.64, and 0.87 for holes, against 0.92. Without silica, both were about twice as far off as predicting no change. Against internal photoemission, the conduction edges of insulators other than silica lay 0.5 eV too low on silicon, on average, and 0.5 eV too high on germanium. Barriers for holes were 0.7 eV too high on average, and Al₂O₃'s and HfO₂'s on silicon 0.9 to 2.3 eV too high. Nine of the alloy channels weren't compared, SiGe among them. The channel's gap, which the barrier for electrons subtracts, is unchecked, as are the density, the permittivity and the bonds.", "properties": {}}, "known_limit": "Where our DFT code holds a lanthanide's 4f shell in the core, it uses pslibrary's PAW files with an added f projector. That projector was set by agreement with VASP, so a repeat in VASP isn't wholly independent.", "caveats": ["The potential feels no long-range field, and it sets where the ions near the interface end up, and so the interface's dipole. Melting eight pairs again in r²SCAN moved their mean barriers by up to 0.7 eV, and the standard errors leave that out.", "A stack has a gap if r²SCAN gives it over 0.3 eV at its one k-point. The others are averaged in, and the mean is unsound if they are the majority.", "The learned potential treated Nd as La. DFT has Nd with its 4f shell in the core, so the edges leave out any 4f levels.", "By our own rule, a cell is partly crystallised if its cations' strongest Bragg peak is over half a perfect crystal's. Glassy ones have 0.15 to 0.4 of it, and some lie between.", "The hybrid's gaps of these glasses can miss those of real films by about 2 eV either way. Silica's is 9.9 eV against a measured 8.9 (Afanas'ev and Stesmans, 2000)."], "this_stack": {"electron_barrier_ev": 1.001, "hole_barrier_ev": 2.292, "r2scan_gap_at_one_k_point_ev": 1.837}, "mean_of_all_stacks": {"electron_barrier_ev": 1.099, "hole_barrier_ev": 2.197, "percent_with_a_gap": 100.0}, "partly_crystallised": false, "strongest_bragg_peak_of_the_cations": 0.175, "mean_atom_of_the_channel_faces": {"bonds_to_insulator_anions": 2.25, "bonds_to_insulator_cations": 0.062, "bonds_along_the_face": 0.0, "share_with_under_four_bonds": 0.0}, "largest_force_left_ev_angstrom": 0.28, "quench_ps": 14.4, "structure_from_learned_potential": {"lattice_angstrom": [[11.355, 0.0, 0.0], [0.0, 11.355, 0.0], [0.0, 0.0, 31.879]], "sites_fractional": [["Ga", 0.0091, 0.0162, 0.4349], ["In", 0.2558, 0.2597, 0.4558], ["Ga", 0.9814, 0.5108, 0.4407], ["In", 0.2197, 0.6979, 0.4692], ["Ga", 0.5329, 0.0321, 0.4436], ["In", 0.7685, 0.2662, 0.4466], ["Ga", 0.4926, 0.4817, 0.4396], ["In", 0.7794, 0.7866, 0.4375], ["P", 0.1112, 0.3736, 0.4054], ["P", 0.3866, 0.1351, 0.4052], ["P", 0.1271, 0.8633, 0.4076], ["P", 0.3796, 0.6334, 0.408], ["P", 0.6229, 0.3712, 0.3992], ["P", 0.8892, 0.1397, 0.3949], ["P", 0.6124, 0.8809, 0.4003], ["P", 0.8891, 0.6401, 0.395], ["Ga", 0.0086, 0.2577, 0.3544], ["In", 0.2541, 0.9986, 0.3601], ["Ga", 0.0124, 0.7603, 0.355], ["In", 0.2504, 0.5025, 0.3597], ["Ga", 0.4992, 0.2494, 0.3562], ["In", 0.7521, 0.0047, 0.3552], ["Ga", 0.4952, 0.749, 0.358], ["In", 0.7522, 0.5039, 0.3551], ["P", 0.1144, 0.125, 0.3117], ["P", 0.3856, 0.375, 0.3117], ["P", 0.1144, 0.625, 0.3117], ["P", 0.3856, 0.875, 0.3117], ["P", 0.6144, 0.125, 0.3117], ["P", 0.8856, 0.375, 0.3117], ["P", 0.6144, 0.625, 0.3117], ["P", 0.8856, 0.875, 0.3117], ["Ga", 0.0, 0.0, 0.2671], ["In", 0.25, 0.25, 0.2671], ["Ga", 0.0, 0.5, 0.2671], ["In", 0.25, 0.75, 0.2671], ["Ga", 0.5, 0.0, 0.2671], ["In", 0.75, 0.25, 0.2671], ["Ga", 0.5, 0.5, 0.2671], ["In", 0.75, 0.75, 0.2671], ["P", 0.1144, 0.375, 0.2226], ["P", 0.3856, 0.125, 0.2226], ["P", 0.1144, 0.875, 0.2226], ["P", 0.3856, 0.625, 0.2226], ["P", 0.6144, 0.375, 0.2226], ["P", 0.8856, 0.125, 0.2226], ["P", 0.6144, 0.875, 0.2226], ["P", 0.8856, 0.625, 0.2226], ["Ga", 0.0, 0.25, 0.1781], ["In", 0.25, 0.0, 0.1781], ["Ga", 0.0, 0.75, 0.1781], ["In", 0.25, 0.5, 0.1781], ["Ga", 0.5, 0.25, 0.1781], ["In", 0.75, 0.0, 0.1781], ["Ga", 0.5, 0.75, 0.1781], ["In", 0.75, 0.5, 0.1781], ["P", 0.1144, 0.125, 0.1336], ["P", 0.3856, 0.375, 0.1336], ["P", 0.1144, 0.625, 0.1336], ["P", 0.3856, 0.875, 0.1336], ["P", 0.6144, 0.125, 0.1336], ["P", 0.8856, 0.375, 0.1336], ["P", 0.6144, 0.625, 0.1336], ["P", 0.8856, 0.875, 0.1336], ["Ga", 0.0052, 0.9987, 0.0873], ["In", 0.2513, 0.248, 0.0875], ["Ga", 0.0019, 0.4995, 0.0919], ["In", 0.2525, 0.7501, 0.0867], ["Ga", 0.5009, 0.9985, 0.0881], ["In", 0.7522, 0.2459, 0.0895], ["Ga", 0.4965, 0.501, 0.0898], ["In", 0.7495, 0.7541, 0.0889], ["P", 0.1082, 0.3769, 0.0456], ["P", 0.3912, 0.1248, 0.0422], ["P", 0.1217, 0.8773, 0.0397], ["P", 0.3943, 0.6218, 0.0395], ["P", 0.6106, 0.375, 0.048], ["P", 0.8832, 0.1195, 0.0432], ["P", 0.6166, 0.8748, 0.0412], ["P", 0.898, 0.6313, 0.0494], ["Ga", 0.9681, 0.2736, 0.0034], ["In", 0.2785, 0.9886, 0.9941], ["Ga", 0.9996, 0.7474, 0.9981], ["In", 0.2188, 0.526, 0.0034], ["Ga", 0.518, 0.2449, 0.0002], ["In", 0.7349, 0.0137, 0.9946], ["Ga", 0.5452, 0.7192, 0.9966], ["In", 0.7586, 0.4996, 0.0137], ["O", 0.4921, 0.5659, 0.8324], ["O", 0.6942, 0.925, 0.528], ["O", 0.2691, 0.2622, 0.5241], ["O", 0.8744, 0.9376, 0.4628], ["Ti", 0.5159, 0.9128, 0.9132], ["O", 0.764, 0.6975, 0.4932], ["Nd", 0.582, 0.7249, 0.6258], ["Ti", 0.9247, 0.3904, 0.9209], ["O", 0.6836, 0.6389, 0.9792], ["Ti", 0.7326, 0.5465, 0.5091], ["Ti", 0.0323, 0.092, 0.9261], ["O", 0.7823, 0.0517, 0.6816], ["Nd", 0.5832, 0.9817, 0.7054], ["O", 0.0081, 0.2947, 0.552], ["O", 0.4005, 0.9529, 0.9479], ["O", 0.4687, 0.9828, 0.4932], ["O", 0.5982, 0.1214, 0.5705], ["O", 0.5271, 0.048, 0.8796], ["O", 0.3777, 0.5524, 0.9058], ["O", 0.0804, 0.5753, 0.4803], ["O", 0.0426, 0.4233, 0.8833], ["O", 0.3316, 0.3268, 0.6862], ["O", 0.1154, 0.6556, 0.9725], ["O", 0.9631, 0.9972, 0.6295], ["Nd", 0.6914, 0.1659, 0.9041], ["O", 0.8, 0.4689, 0.5552], ["O", 0.4684, 0.6046, 0.6796], ["Nd", 0.4467, 0.181, 0.8325], ["O", 0.6672, 0.9333, 0.9355], ["O", 0.4125, 0.2729, 0.5938], ["Nd", 0.0078, 0.5083, 0.5476], ["Ti", 0.7472, 0.4354, 0.6111], ["O", 0.7743, 0.1096, 0.7699], ["Nd", 0.3041, 0.4915, 0.6446], ["O", 0.2519, 0.8137, 0.6107], ["O", 0.3212, 0.3101, 0.872], ["O", 0.5247, 0.1761, 0.755], ["O", 0.4181, 0.9055, 0.7468], ["O", 0.6533, 0.586, 0.8966], ["O", 0.8793, 0.7921, 0.9596], ["O", 0.1937, 0.7842, 0.5283], ["O", 0.2191, 0.4309, 0.947], ["Ti", 0.7757, 0.7812, 0.5535], ["Ti", 0.8469, 0.9112, 0.9083], ["O", 0.7892, 0.0121, 0.8624], ["O", 0.2971, 0.0293, 0.8133], ["Ti", 0.2832, 0.6781, 0.564], ["O", 0.846, 0.4621, 0.4736], ["O", 0.3912, 0.3853, 0.468], ["O", 0.9119, 0.3009, 0.7136], ["O", 0.1587, 0.9412, 0.7467], ["Nd", 0.135, 0.788, 0.6966], ["O", 0.1442, 0.0621, 0.9613], ["Nd", 0.5031, 0.7549, 0.7898], ["O", 0.361, 0.352, 0.7826], ["O", 0.3102, 0.1464, 0.7275], ["O", 0.7928, 0.7709, 0.8857], ["O", 0.7686, 0.848, 0.6066], ["Ti", 0.3519, 0.393, 0.9197], ["Ti", 0.8429, 0.9164, 0.6581], ["O", 0.9445, 0.8787, 0.7041], ["O", 0.6798, 0.6568, 0.5642], ["O", 0.71, 0.8247, 0.6865], ["O", 0.4672, 0.8879, 0.6559], ["Ti", 0.3635, 0.9295, 0.6153], ["Ti", 0.0145, 0.157, 0.5227], ["Nd", 0.1341, 0.6016, 0.9], ["Nd", 0.9782, 0.2124, 0.6232], ["Nd", 0.1302, 0.2994, 0.8311], ["O", 0.9864, 0.7223, 0.6453], ["O", 0.209, 0.5242, 0.8288], ["O", 0.6929, 0.5314, 0.6571], ["Nd", 0.4318, 0.4332, 0.5383], ["O", 0.1799, 0.5701, 0.5848], ["O", 0.8984, 0.5551, 0.7091], ["O", 0.6713, 0.8812, 0.7795], ["O", 0.0629, 0.1373, 0.7936], ["O", 0.5579, 0.1748, 0.6625], ["Nd", 0.0908, 0.96, 0.8311], ["O", 0.0943, 0.1328, 0.8764], ["O", 0.4954, 0.7948, 0.8656], ["O", 0.0916, 0.1196, 0.4726], ["O", 0.1952, 0.2672, 0.619], ["O", 0.636, 0.6305, 0.7491], ["O", 0.6016, 0.2911, 0.8517], ["Nd", 0.9739, 0.0799, 0.7351], ["Ti", 0.5256, 0.9881, 0.5446], ["Ti", 0.2432, 0.1866, 0.6699], ["O", 0.1407, 0.5693, 0.6773], ["O", 0.8112, 0.3407, 0.8881], ["O", 0.897, 0.5614, 0.925], ["Ti", 0.4206, 0.2842, 0.7341], ["O", 0.6379, 0.1622, 0.9757], ["O", 0.8616, 0.0537, 0.9429], ["Ti", 0.0493, 0.6079, 0.8], ["O", 0.3307, 0.6043, 0.5152], ["O", 0.8589, 0.189, 0.4965], ["O", 0.2812, 0.0454, 0.6458], ["O", 0.3725, 0.0472, 0.5701], ["Ti", 0.7928, 0.0321, 0.5006], ["O", 0.0601, 0.7, 0.7546], ["O", 0.0032, 0.9295, 0.8989], ["O", 0.075, 0.7126, 0.8433], ["O", 0.599, 0.3962, 0.5908], ["O", 0.9115, 0.9187, 0.7911], ["O", 0.454, 0.3218, 0.9545], ["O", 0.8622, 0.3837, 0.9801], ["Ti", 0.7739, 0.9858, 0.8044], ["O", 0.0013, 0.2514, 0.9458], ["Ti", 0.5683, 0.2337, 0.6095], ["O", 0.4102, 0.6068, 0.5938], ["Ti", 0.91, 0.4302, 0.7477], ["O", 0.6693, 0.1039, 0.4658], ["Nd", 0.7014, 0.4577, 0.8348], ["O", 0.7617, 0.2862, 0.6299], ["O", 0.3528, 0.6203, 0.7668], ["O", 0.8879, 0.5913, 0.7987], ["Ti", 0.9873, 0.5718, 0.6603], ["Ti", 0.353, 0.5114, 0.8045], ["O", 0.9213, 0.0267, 0.5404], ["O", 0.9268, 0.7342, 0.5529], ["O", 0.5456, 0.3912, 0.7196], ["O", 0.5012, 0.742, 0.9415], ["Nd", 0.0574, 0.8849, 0.5751], ["Nd", 0.7101, 0.249, 0.7141], ["O", 0.766, 0.3913, 0.7687], ["Ti", 0.2718, 0.1815, 0.5723], ["Ti", 0.5057, 0.6477, 0.8925], ["Nd", 0.8305, 0.7418, 0.7462], ["O", 0.0943, 0.1707, 0.6837], ["O", 0.5893, 0.5019, 0.4906], ["O", 0.4843, 0.8588, 0.5757], ["O", 0.1265, 0.0953, 0.565], ["Ti", 0.2985, 0.0076, 0.7577], ["O", 0.9351, 0.4618, 0.6217], ["Ti", 0.7828, 0.6691, 0.9294], ["Ti", 0.5911, 0.5404, 0.7045], ["O", 0.043, 0.4329, 0.7803]]}, "structure_after_r2scan": {"lattice_angstrom": [[11.355, 0.0, 0.0], [0.0, 11.355, 0.0], [0.0, 0.0, 31.879]], "sites_fractional": [["Ga", 0.0015, 0.0144, 0.4346], ["In", 0.2458, 0.251, 0.4576], ["Ga", 0.9684, 0.5023, 0.4428], ["In", 0.2019, 0.6886, 0.4709], ["Ga", 0.5277, 0.0282, 0.443], ["In", 0.7644, 0.2687, 0.449], ["Ga", 0.4807, 0.475, 0.4414], ["In", 0.7728, 0.7789, 0.4373], ["P", 0.1051, 0.3699, 0.4066], ["P", 0.3817, 0.1339, 0.4051], ["P", 0.121, 0.8606, 0.4083], ["P", 0.3724, 0.6312, 0.4098], ["P", 0.6161, 0.3693, 0.4006], ["P", 0.8834, 0.1427, 0.3956], ["P", 0.6076, 0.8762, 0.4], ["P", 0.8865, 0.635, 0.3953], ["Ga", 0.0059, 0.2557, 0.3546], ["In", 0.2512, 0.9958, 0.3606], ["Ga", 0.0093, 0.7576, 0.3554], ["In", 0.2467, 0.4992, 0.361], ["Ga", 0.4968, 0.2479, 0.3565], ["In", 0.7495, 0.0024, 0.3562], ["Ga", 0.491, 0.7452, 0.3583], ["In", 0.7474, 0.4993, 0.3559], ["P", 0.1144, 0.125, 0.3117], ["P", 0.3856, 0.375, 0.3117], ["P", 0.1144, 0.625, 0.3117], ["P", 0.3856, 0.875, 0.3117], ["P", 0.6144, 0.125, 0.3117], ["P", 0.8856, 0.375, 0.3117], ["P", 0.6144, 0.625, 0.3117], ["P", 0.8856, 0.875, 0.3117], ["Ga", 0.0, 0.0, 0.2671], ["In", 0.25, 0.25, 0.2671], ["Ga", 0.0, 0.5, 0.2671], ["In", 0.25, 0.75, 0.2671], ["Ga", 0.5, 0.0, 0.2671], ["In", 0.75, 0.25, 0.2671], ["Ga", 0.5, 0.5, 0.2671], ["In", 0.75, 0.75, 0.2671], ["P", 0.1144, 0.375, 0.2226], ["P", 0.3856, 0.125, 0.2226], ["P", 0.1144, 0.875, 0.2226], ["P", 0.3856, 0.625, 0.2226], ["P", 0.6144, 0.375, 0.2226], ["P", 0.8856, 0.125, 0.2226], ["P", 0.6144, 0.875, 0.2226], ["P", 0.8856, 0.625, 0.2226], ["Ga", 0.0, 0.25, 0.1781], ["In", 0.25, 0.0, 0.1781], ["Ga", 0.0, 0.75, 0.1781], ["In", 0.25, 0.5, 0.1781], ["Ga", 0.5, 0.25, 0.1781], ["In", 0.75, 0.0, 0.1781], ["Ga", 0.5, 0.75, 0.1781], ["In", 0.75, 0.5, 0.1781], ["P", 0.1144, 0.125, 0.1336], ["P", 0.3856, 0.375, 0.1336], ["P", 0.1144, 0.625, 0.1336], ["P", 0.3856, 0.875, 0.1336], ["P", 0.6144, 0.125, 0.1336], ["P", 0.8856, 0.375, 0.1336], ["P", 0.6144, 0.625, 0.1336], ["P", 0.8856, 0.875, 0.1336], ["Ga", 0.0047, 0.9976, 0.0868], ["In", 0.2525, 0.2467, 0.087], ["Ga", 0.0045, 0.4976, 0.0911], ["In", 0.2525, 0.7492, 0.0857], ["Ga", 0.5015, 0.9954, 0.0877], ["In", 0.752, 0.2451, 0.089], ["Ga", 0.496, 0.5001, 0.0891], ["In", 0.7508, 0.7529, 0.0884], ["P", 0.1114, 0.3758, 0.0438], ["P", 0.3887, 0.1174, 0.0418], ["P", 0.1185, 0.8742, 0.0384], ["P", 0.3929, 0.62, 0.0379], ["P", 0.6063, 0.3699, 0.0469], ["P", 0.8811, 0.1165, 0.0424], ["P", 0.6172, 0.8724, 0.04], ["P", 0.8991, 0.6289, 0.0487], ["Ga", 0.9688, 0.2698, 0.0032], ["In", 0.2745, 0.9839, 0.992], ["Ga", 0.9995, 0.7413, 0.9954], ["In", 0.2196, 0.5242, 0.9986], ["Ga", 0.5129, 0.2369, 0.9991], ["In", 0.73, 0.0148, 0.9922], ["Ga", 0.5479, 0.7149, 0.9955], ["In", 0.7582, 0.4943, 0.0145], ["O", 0.5023, 0.5475, 0.8314], ["O", 0.681, 0.9189, 0.5259], ["O", 0.2559, 0.2562, 0.5265], ["O", 0.864, 0.9335, 0.4597], ["Ti", 0.5101, 0.8976, 0.911], ["O", 0.7509, 0.6892, 0.4926], ["Nd", 0.5594, 0.7168, 0.6252], ["Ti", 0.9112, 0.3755, 0.9205], ["O", 0.6874, 0.6335, 0.9788], ["Ti", 0.713, 0.5442, 0.5121], ["Ti", 0.0238, 0.0846, 0.9239], ["O", 0.748, 0.0434, 0.6824], ["Nd", 0.5542, 0.9648, 0.7052], ["O", 0.9931, 0.2856, 0.5536], ["O", 0.3962, 0.9354, 0.9467], ["O", 0.4606, 0.9776, 0.4919], ["O", 0.5818, 0.1082, 0.5728], ["O", 0.5162, 0.0288, 0.8755], ["O", 0.4073, 0.5203, 0.9085], ["O", 0.0637, 0.5653, 0.4836], ["O", 0.0214, 0.4027, 0.8795], ["O", 0.3063, 0.3201, 0.6891], ["O", 0.1144, 0.6535, 0.9683], ["O", 0.9272, 0.9946, 0.626], ["Nd", 0.6783, 0.1462, 0.8999], ["O", 0.7872, 0.464, 0.5564], ["O", 0.4423, 0.5863, 0.6777], ["Nd", 0.4345, 0.1615, 0.8304], ["O", 0.6602, 0.9317, 0.9332], ["O", 0.3962, 0.269, 0.5952], ["Nd", 0.9898, 0.4898, 0.5491], ["Ti", 0.7231, 0.4255, 0.6102], ["O", 0.7597, 0.0969, 0.7682], ["Nd", 0.2785, 0.4783, 0.6445], ["O", 0.2212, 0.8135, 0.6126], ["O", 0.3114, 0.2753, 0.8722], ["O", 0.5092, 0.1567, 0.7542], ["O", 0.402, 0.8879, 0.7496], ["O", 0.6618, 0.5693, 0.8956], ["O", 0.879, 0.7865, 0.9572], ["O", 0.1764, 0.7761, 0.5297], ["O", 0.2086, 0.4319, 0.9416], ["Ti", 0.7554, 0.7765, 0.5537], ["Ti", 0.8408, 0.9024, 0.9075], ["O", 0.7803, 0.0008, 0.8594], ["O", 0.272, 0.0257, 0.8108], ["Ti", 0.2612, 0.6638, 0.5644], ["O", 0.8336, 0.4501, 0.4746], ["O", 0.3818, 0.3747, 0.4692], ["O", 0.8933, 0.2725, 0.7104], ["O", 0.1384, 0.9266, 0.744], ["Nd", 0.096, 0.7728, 0.6952], ["O", 0.1399, 0.0495, 0.9569], ["Nd", 0.4919, 0.7363, 0.7901], ["O", 0.3483, 0.3322, 0.7832], ["O", 0.3008, 0.1249, 0.7235], ["O", 0.7824, 0.7636, 0.8858], ["O", 0.7327, 0.8422, 0.6056], ["Ti", 0.3406, 0.373, 0.9172], ["Ti", 0.8098, 0.915, 0.6562], ["O", 0.9149, 0.874, 0.7], ["O", 0.659, 0.6476, 0.5624], ["O", 0.6783, 0.8136, 0.6835], ["O", 0.44, 0.8762, 0.6549], ["Ti", 0.3426, 0.9209, 0.613], ["Ti", 0.0044, 0.1472, 0.5238], ["Nd", 0.1069, 0.5794, 0.8976], ["Nd", 0.9634, 0.2086, 0.6247], ["Nd", 0.1248, 0.2927, 0.8306], ["O", 0.9508, 0.699, 0.6476], ["O", 0.2322, 0.4904, 0.8435], ["O", 0.6684, 0.5292, 0.6529], ["Nd", 0.4143, 0.4219, 0.5392], ["O", 0.1567, 0.5568, 0.5855], ["O", 0.8712, 0.5274, 0.7102], ["O", 0.6564, 0.8659, 0.7763], ["O", 0.0441, 0.1392, 0.7897], ["O", 0.5334, 0.1628, 0.6634], ["Nd", 0.0704, 0.9701, 0.8274], ["O", 0.0749, 0.1328, 0.8733], ["O", 0.4884, 0.7764, 0.8637], ["O", 0.0835, 0.1167, 0.4733], ["O", 0.1754, 0.2699, 0.6206], ["O", 0.6118, 0.622, 0.7441], ["O", 0.5895, 0.2702, 0.8497], ["Nd", 0.9522, 0.0667, 0.7334], ["Ti", 0.5087, 0.979, 0.5444], ["Ti", 0.2252, 0.1798, 0.6695], ["O", 0.1187, 0.5579, 0.6781], ["O", 0.7915, 0.3261, 0.8904], ["O", 0.8993, 0.551, 0.9239], ["Ti", 0.4054, 0.2687, 0.7335], ["O", 0.6315, 0.1605, 0.9715], ["O", 0.8552, 0.0483, 0.9403], ["Ti", 0.9921, 0.6026, 0.7976], ["O", 0.3091, 0.5901, 0.5162], ["O", 0.8492, 0.1801, 0.4982], ["O", 0.2739, 0.0558, 0.6379], ["O", 0.3573, 0.0389, 0.5662], ["Ti", 0.7825, 0.0234, 0.4989], ["O", 0.0098, 0.6901, 0.7509], ["O", 0.9951, 0.9249, 0.895], ["O", 0.0546, 0.6842, 0.8402], ["O", 0.5827, 0.3847, 0.5864], ["O", 0.8989, 0.9109, 0.7874], ["O", 0.4252, 0.3023, 0.957], ["O", 0.8619, 0.3796, 0.981], ["Ti", 0.7595, 0.9715, 0.8019], ["O", 0.9961, 0.243, 0.9457], ["Ti", 0.5551, 0.2223, 0.6111], ["O", 0.3872, 0.5935, 0.5942], ["Ti", 0.8913, 0.3992, 0.7458], ["O", 0.6629, 0.1017, 0.4647], ["Nd", 0.6891, 0.4377, 0.8357], ["O", 0.7308, 0.276, 0.6314], ["O", 0.3372, 0.6058, 0.7743], ["O", 0.8349, 0.5994, 0.8008], ["Ti", 0.9636, 0.5496, 0.662], ["Ti", 0.3552, 0.4903, 0.8091], ["O", 0.9161, 0.0101, 0.5365], ["O", 0.9068, 0.7352, 0.5548], ["O", 0.5307, 0.3744, 0.718], ["O", 0.5115, 0.7304, 0.9395], ["Nd", 0.0393, 0.8803, 0.5753], ["Nd", 0.6871, 0.2288, 0.7146], ["O", 0.7511, 0.37, 0.7687], ["Ti", 0.2594, 0.1742, 0.5753], ["Ti", 0.5131, 0.6293, 0.8919], ["Nd", 0.7984, 0.7319, 0.7409], ["O", 0.077, 0.1466, 0.6816], ["O", 0.5722, 0.4937, 0.4931], ["O", 0.4622, 0.8471, 0.5745], ["O", 0.1107, 0.0881, 0.5676], ["Ti", 0.2796, 0.9904, 0.756], ["O", 0.9183, 0.4384, 0.6229], ["Ti", 0.7816, 0.6582, 0.9284], ["Ti", 0.5681, 0.5265, 0.7014], ["O", 0.0135, 0.4332, 0.7837]]}, "definitions": "The barrier for holes is the channel's valence edge less the insulator's, and that for electrons is the insulator's conduction edge less the channel's. By our own rule, the glass's valence edge passes over one filled level for every 20 anions, which in oxides usually puts it 0.2 to 0.7 eV under the highest, and with nitrogen can put it further. Its conduction edge passes over up to as many empty levels that are spread over fewer than ten atoms.", "run_times": ["r²SCAN and HSE06 on the channel's crystal in our DFT code (8 atoms): 85 s on 16 vCPUs (Intel Xeon).", "melt, quench and vibrations of the glass with PET-MAD, 6 runs (98 atoms): 1,600 to 2,170 s each on 4 vCPUs (AMD EPYC).", "r²SCAN relaxation of the glass in our DFT code, 6 runs (98 atoms): 562 to 1,121 s each on 16 vCPUs (Intel Xeon).", "levels of the glass in our DFT code, once with HSE06 and twice with dielectric-dependent PBE0, 6 runs (98 atoms): 408 to 662 s each on 16 vCPUs (Intel Xeon).", "melt and quench of the insulator on the channel with PET-MAD, 10 runs (226 atoms): 522 to 1,366 s each on 16 vCPUs (AMD EPYC, Intel Xeon).", "r²SCAN relaxation of the stack in our DFT code, 10 runs (226 atoms): 330 to 969 s each on 16 vCPUs (AMD EPYC, Intel Xeon)."]}